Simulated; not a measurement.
{"formula": "GaMo4S8", "space_group": "F-43m", "property": "a calculation that gave no result", "of": "a magnetic insulator's quasiparticle gap, and each spin's band edges", "method": {"name": "spin-polarised G₀W₀, starting from the crystal as relaxed in r²SCAN", "program": "Our DFT code for the ground state", "settings": {"start": "r²SCAN+U"}, "in_general": "One step of many-body perturbation theory corrects each spin's band edges, in the ground state's magnetic order. Multiplets and phonons are left out, as is spin–orbit coupling unless named. Against 15 magnets' measured, mostly optical gaps, G₀W₀ from r²SCAN missed by 0.35 eV on average. From HSE06 it was near for Mn²⁺, and otherwise 0.8–1.8 eV too wide. In one more, nearly gapless in r²SCAN, both were far too narrow. VASP calculates every self-energy. Our own scripts extrapolate its results in mesh and basis, carry the basis's effect from state to state by a fit, interpolate between k-points, and add spin–orbit shifts from r²SCAN+U, or else PBEsol+U."}, "notes": ["Its times may leave out other runs that it had begun."], "structure": {"cell": {"a": 9.79}, "sites": [["Ga", "4a", 0, 0, 0], ["Mo", "16e", 0.3984, 0.3984, 0.3984], ["S", "16e", 0.135, 0.135, 0.135], ["S", "16e", 0.6331, 0.6331, 0.6331]], "relaxed_in": "r²SCAN", "starting_structure": "a measured one from the Crystallography Open Database"}, "notes_on_the_results": {"notes": ["The crystal has no open d or f shell for a U."]}}